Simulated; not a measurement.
{"formula": "BaTi5O11", "space_group": "P2_1/c", "property": "relaxed structure and ground state", "method": {"name": "revPBE+D3", "program": "dft", "in_general": "The crystal is relaxed with density functional theory in a plane-wave PAW code, using revPBE+D3, with spin. That is revPBE, a GGA functional, with the D3(BJ) correction for dispersion forces. DFT starts from a learned potential's guess (PET-MAD or PET-OMat) where that lies near the starting structure, and from the starting structure too where the guess goes far. A few collinear magnetic orders are tried wherever a moment survives, and the relaxation keeps the starting symmetry unless such an order lowers it. All this is at 0 K, for perfectly ordered crystals, without zero-point energy, spin–orbit coupling or a Hubbard U."}, "values": {"volume_Å3_per_atom": 11.84, "density_g_per_cm3": 4.56, "formation_energy_eV_per_atom": -2.996, "band_gap_eV": 2.71, "least_direct_gap_eV": 2.71, "magnetic_order": "none"}, "structure": {"cell": {"a": 7.547, "b": 14.082, "c": 9.925, "beta": 130.24}, "sites": [["Ba", "4e", 0.0327, 0.0828, 0.2322], ["Ti", "4e", 0.0217, 0.6603, 0.6546], ["Ti", "4e", 0.2389, 0.1755, 0.6886], ["Ti", "4e", 0.2948, 0.6606, 0.0505], ["Ti", "4e", 0.4785, 0.5097, 0.7325], ["Ti", "4e", 0.4927, 0.1752, 0.0711], ["O", "4e", 0.0168, 0.6019, 0.8392], ["O", "4e", 0.0106, 0.749, 0.004], ["O", "4e", 0.2117, 0.5715, 0.6721], ["O", "4e", 0.2372, 0.2408, 0.8719], ["O", "4e", 0.2487, 0.0866, 0.0266], ["O", "4e", 0.2622, 0.7423, 0.8732], ["O", "4e", 0.2792, 0.0834, 0.5799], ["O", "4e", 0.2946, 0.5903, 0.2257], ["O", "4e", 0.4836, 0.2421, 0.2439], ["O", "4e", 0.5002, 0.0967, 0.9125], ["O", "4e", 0.5078, 0.5753, 0.1047]], "relaxed_in": "revPBE+D3", "starting_structure": "a measured one from the Crystallography Open Database", "before_relaxation": {"space_group": "P2_1/c", "cell": {"a": 7.52, "b": 14.02, "c": 9.933, "beta": 130.18}, "sites": [["Ba", "4e", 0.0321, 0.0826, 0.2329], ["Ti", "4e", 0.0246, 0.6621, 0.6569], ["Ti", "4e", 0.238, 0.1732, 0.6899], ["Ti", "4e", 0.2952, 0.6615, 0.0509], ["Ti", "4e", 0.4775, 0.5087, 0.7308], ["Ti", "4e", 0.4879, 0.1755, 0.0722], ["O", "4e", 0.008, 0.6048, 0.8369], ["O", "4e", 0.0165, 0.7495, 0.0032], ["O", "4e", 0.2071, 0.5734, 0.6672], ["O", "4e", 0.2311, 0.2406, 0.872], ["O", "4e", 0.2501, 0.0863, 0.0269], ["O", "4e", 0.2636, 0.7419, 0.8723], ["O", "4e", 0.2767, 0.0854, 0.5824], ["O", "4e", 0.2968, 0.5913, 0.2313], ["O", "4e", 0.4791, 0.2406, 0.2462], ["O", "4e", 0.4925, 0.0975, 0.9101], ["O", "4e", 0.4975, 0.5753, 0.1025]]}}, "measured": ["Measured at an unlisted temperature: a = 7.520 Å, b = 14.020 Å, c = 9.933 Å and β = 130.18° (Tillmanns, Acta Crystallographica B 25, 1444, 1969; COD 2107200). The relaxed volume is 0.6% larger. In the measured cell, the relaxed fractional coordinates put every atom within 0.07 Å of its measured place."], "notes_on_the_results": {"notes": ["Relaxed BaTi₅O₁₁: space group P2_1/c, 68 atoms in the primitive cell, 11.84 Å³ per atom, 4.56 g/cm³", "Neighbours: Ba has 12 O at 2.66 to 3.34 Å [2 more O at 3.68 to 3.79 Å]. Ti1, Ti2, Ti4 and Ti5 have 6 O at 1.83 to 2.12 Å [TiO₆ octahedron, uneven bonds, angles 77 to 103°]. Ti3 has 6 O (5 at 1.79 to 2.00 and 1 at 2.26 Å) [TiO₆ octahedron, uneven bonds, angles 78 to 103°]. O1, O4 and O8 have 3 Ti at 1.89 to 2.12 Å and 1 Ba at 2.76 to 2.84 Å. O2 has 3 Ti (1 at 1.90, 1 at 1.93 and 1 at 2.26 Å, the nearest two 131° apart) and 1 Ba at 3.20 Å. O3 has 2 Ti at 1.83 and 1.90 Å (162° apart) and 2 Ba at 2.82 and 3.16 Å. O5 has 3 Ti (1 at 1.93, 1 at 2.02 and 1 at 2.11 Å) and 2 Ba at 3.12 and 3.34 Å. O6 and O10 have 3 Ti at 1.94 to 2.10 Å and 1 Ba at 3.02 to 3.13 Å. O7 and O11 have 2 Ti at 1.79 to 1.96 Å (103 to 104° apart) and 1 Ba at 2.66 to 2.72 Å. O9 has 3 Ti (1 at 1.94, 1 at 1.97 and 1 at 2.00 Å). The shortest Ti–Ti distance is 2.91 Å and Ba–Ti 3.50 Å.", "Formation energy: −2.996 eV per atom, from bcc Ba (space group Im-3m), ω-Ti (space group P6/mmm; revPBE+D3 puts this form 19 meV per atom lower than hcp Ti) and O₂ molecules.", "Magnetism: no moments survive from a start with parallel spins.", "Band gap (revPBE+D3): 2.71 eV, direct, at the zone-boundary point k = (0.5, 0, 0). Here k is in the reciprocal axes of the conventional cell."]}, "run_times": {"this_calculation": ["The learned potential PET-MAD, first guess at the structure, which DFT may not use (68 atoms): 26 s on 4 vCPUs (AMD EPYC).", "revPBE+D3 single point, 2 runs (68 atoms): 22 s (48 k-points) and 29 s (12 k-points, spin-polarised) on 16 vCPUs (AMD EPYC).", "revPBE+D3 relaxation (68 atoms, 12 k-points, 7 steps): 33 s on 16 vCPUs (AMD EPYC).", "revPBE+D3 single point with band energies, 2 runs (68 atoms, 12 k-points): 12 s (bands at 5 k-points) and 54 s (bands at 46 k-points) on 16 vCPUs (AMD EPYC).", "s-dftd3, D3 dispersion energies at several volumes (68 atoms): 1 s on 4 vCPUs (AMD EPYC).", "Together these used 42 vCPU-minutes."]}}